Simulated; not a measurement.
{"formula": "TlPbSbBr6", "space_group": "P-31c", "property": "refractive index and optical absorption", "method": {"name": "r²SCAN+rVV10 by independent particles, moved to HSE06's gap, without excitons, local fields, phonons or spin–orbit coupling", "program": "dft", "known_error": "In our tests on 54 crystals with direct gaps over 1.2 eV, it missed the refractive index measured below the gap by 3% on average, while Abbe numbers were about a quarter too high, and absorption near the edge was often only half the measured."}, "notes": ["If p, d or f levels of Tl, Pb and Sb form a band edge, spin–orbit coupling mixes them, which can shrink the spread between polarisations.", "The onsets share the error of HSE06's gap. In our tests on ten halides of Tl or Pb, HSE06 without spin–orbit coupling missed the measured gap by 0.3 eV on average, either way.", "In our tests on five halides of Tl or Pb, HSE06's gap with the coupling was 0.4 to 1.0 eV narrower than the measured one.", "The remaining notes are on the crystal's structure and ground state.", "Without spin–orbit coupling, the gap in r²SCAN+rVV10 of a halide of Tl or Pb is typically about 10% too narrow.", "With spin–orbit coupling a gap in r²SCAN+rVV10 is usually too narrow, so it needn't be nearer the real one than the gap without."], "caution": "Some of these results are doubtful; see the notes after them.", "structure": {"cell": {"a": 7.51, "c": 13.662}, "sites": [["Tl", "2b", 0, 0, 0], ["Pb", "2c", "1/3", "2/3", 0.25], ["Sb", "2d", "2/3", "1/3", 0.25], ["Br", "12i", 0.0215, 0.3763, 0.6274]], "relaxed_in": "r²SCAN+rVV10", "starting_structure": "a calculated one from the Alexandria database"}, "values": {"refractive_index_at_long_wavelengths": 2.23, "electronic_permittivity": 4.97, "refractive_index_at_589_nm": 2.4, "refractive_index_at_589_nm_by_polarisation": {"across c": 2.4, "along c": 2.39}, "birefringence_at_long_wavelengths": 0.014, "birefringence_at_589_nm": 0.008, "abbe_number": null, "onset_of_direct_absorption_at_1_per_μm_eV": 2.83, "onset_above_band_gap_eV": 0.13, "onset_of_direct_absorption_at_10_per_μm_eV": 3.34, "direct_absorption_at_589_nm_per_μm": 0, "efficiency_of_an_ideal_solar_cell_0.5_μm_thick_by_direct_absorption_percent": 6.8}, "ground_state": {"method": "r²SCAN+rVV10", "program": "dft", "energy_above_hull_meV_per_atom": 52, "magnetic_order": "none"}, "notes_on_the_results": {"notes": ["Every transition is moved up by 0.38 eV, which makes the least direct gap 2.71 eV, as in HSE06. That is also its band gap, to within 0.02 eV.", "The transition across r²SCAN+rVV10's least direct gap, at Γ, is allowed: its Kane energy 2|p|²/m is 1.52 eV, as a mean over polarisations (0.00 across c and 4.6 along c).", "Some polarisation reaches 1 per μm at 2.73 eV, and at 2.95 eV all of them do, a spread of 0.22 eV. By axis, it is first reached at 2.95 eV across c and 2.73 eV along c.", "Up to 10 eV, the mean ε₂, smoothed by 0.1 eV, has peaks of 5.6 at 4.0 eV and 9.8 at 5.4 eV.", "The mean index rises by 0.1639 from 656 to 486 nm, for an Abbe number of 8.5, which doesn't count, since the crystal absorbs at or near those wavelengths.", "Sunlight (AM1.5G) offers 4.0 mA/cm² above the band gap of 2.70 eV, of which a film 500 nm thick on a mirror, with no reflection at its front, absorbs 3.1. With only the radiative loss of a perfect absorber with that gap, a film's efficiency would be 6.8%.", "Spin–orbit coupling, which is left out, narrows the least direct gap by 0.27 eV, and may move the onsets by as much."]}, "run_times": {"this_property": ["HSE06 single point with band energies (18 atoms, 18 k-points, bands at 3 k-points): 27 s on 32 vCPUs (AMD EPYC).", "r²SCAN+rVV10 single point with independent-particle optics (18 atoms, 32 k-points, 197 bands, k·p interpolation between the k-points): 82 s on 4 vCPUs (AMD EPYC).", "r²SCAN+rVV10 single point with independent-particle optics (18 atoms, 32 k-points, 1 k-point for the optics, 38 empty bands): 36 s on 4 vCPUs (AMD EPYC).", "Together these used 22 vCPU-minutes."]}}